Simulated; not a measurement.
{"formula": "BaCo6As4", "space_group": "I4/mmm", "property": "orbital make-up of the electronic states", "method": {"name": "r²SCAN, with Löwdin's projections of the states", "program": "our DFT code", "known_error": "In our tests on 61 crystals, our DFT code and VASP agreed within 0.05 eV on a centre and 1 point on a share nine times in ten, but another choice of orbitals often changes a share by 10 to 60% of itself, and typically moves a centre by 0.1 eV, or by 0.3 for an early metal's d and 0.7 for a metal's p."}, "notes": ["Our DFT code projects the states on free atoms' orbitals, made orthogonal by Löwdin's method, and our own script averages over energy, so counts and shares are approximate.", "A shell's centre is the mean energy of the middle 80% of its filled states, over all its element's atoms, and its marks are the means around their 10% and 90% points. Its count includes its share of the bonds, so a formally empty shell has one too.", "Energies are from the Fermi level, and states are counted down to −12 eV, or −17 for Ba 5p, As 4s and As 4p. A shell may have gaps between its marks, so its centre is a mean and needn't be a level. Weight in a distant band can pull a mark far out, and the centre too.", "Densities of states are of both spins, and are converged to about 5%, except beside narrow peaks and in dips. Those at the Fermi level are averaged over about 0.1 eV, so beside a steep edge they take in its tail.", "The rest of the states lies in shells that aren't named, such as most elements' outer s, or in no orbital, as between the atoms. Most metals' empty p shells aren't projected on, so their neighbours' counts and shares take in part of that weight.", "The empty d shell of Ba is projected on for the shares, and not for the counts.", "The d shell of Ba is wide enough to take in part of the neighbours' states, so its weight at the Fermi level can be too high.", "These states are calculated without spin–orbit coupling, which would split Ba 5p.", "The remaining notes are on the crystal's structure and ground state.", "r²SCAN puts the magnetic metals Cr, Fe and Co too low in energy beside many of their compounds, so one that has been made can seem unstable, most of all where that element is among its competing phases."], "values": {"filled_shells": {"Ba 5p": {"electrons_per_atom": 6.0, "centre_eV": -14.01, "lower_mark_eV": -14.7, "upper_mark_eV": -12.7}, "Co 3d": {"electrons_per_atom": 8.0, "centre_eV": -1.69, "lower_mark_eV": -4.0, "upper_mark_eV": -0.6}, "As 4s": {"electrons_per_atom": 1.6, "centre_eV": -12.14, "lower_mark_eV": -13.4, "upper_mark_eV": -8.8}, "As 4p": {"electrons_per_atom": 3.9, "centre_eV": -4.51, "lower_mark_eV": -6.4, "upper_mark_eV": -2.3}}, "states_at_the_fermi_level_per_eV_per_atom": 0.43, "mean_states_per_eV_per_atom_in_ranges_from_the_fermi_level": {"−1.5 to 0 eV": 1.66, "−0.3 to 0 eV": 0.58, "0 to 0.3 eV": 0.44, "0 to 1.5 eV": 0.65}, "shares_at_the_fermi_level_percent": {"Co 3d": 72, "As 4p": 15, "Ba 5d": 4, "As 4s": 2, "the rest": 7}, "states_at_the_fermi_level_per_eV_per_atom_of_its_element": {"Ba 5d": 0.18, "Co 3d": 0.57, "As 4s": 0.028, "As 4p": 0.18}}, "structure": {"cell": {"a": 3.791, "c": 23.811}, "sites": [["Ba", "2a", 0, 0, 0], ["Co", "4d", 0, 0.5, 0.25], ["Co", "8g", 0, 0.5, 0.1376], ["As", "4e", 0, 0, 0.1945], ["As", "4e", 0, 0, 0.416]], "relaxed_in": "r²SCAN", "starting_structure": "a calculated one from the Alexandria database"}, "ground_state": {"method": "r²SCAN", "program": "our DFT code", "energy_above_hull_meV_per_atom": 100, "magnetic_order": "none"}, "notes_on_the_results": {"notes": ["Within 1.5 eV of the Fermi level the density of states, per eV and atom and averaged over about 0.1 eV, is highest (2.80) at −1.20 eV. It stays above half of that from −1.48 to −0.48 eV. Within 1.5 eV of the Fermi level it is lowest (0.43) at +0.05 eV."]}, "run_times": {"this_property": ["Our DFT code, r²SCAN single point with density of states, 2 runs (11 atoms, 10×10×10 k-mesh, 18×18×18 k-mesh for the density of states): 37 to 46 s each on 16 vCPUs (AMD EPYC).", "Of these, the runs added for the analysis of the shells (methods run: r²SCAN) used 9.9 vCPU-minutes.", "Of these, the runs added for the analysis of the Fermi level (methods run: r²SCAN) used 12 vCPU-minutes.", "A calculation may also rest on runs that weren't added for it."]}}